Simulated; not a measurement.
{"formula": "MgZn7Se8", "space_group": "F-43m", "property": "point defect", "of": {"defect": "interstitial H"}, "method": {"name": "DD-RSH-CAM supercell at one k-point, with the atoms relaxed from where r²SCAN left them after a search in PBEsol, and corrected for its size, with r²SCAN's changes of energy in a larger supercell of 128 atoms", "program": "VASP 6.6.1, with our DFT code for the band gap and the permittivities, and pydefect 0.10.1 for the correction", "known_error": "Hydrogen's levels were 0.13 eV from measured ones on average in eight semiconductors; those tests had no larger supercell and no relaxation in the hybrid."}, "notes": ["Only its likeliest places were calculated, so a lower one may have been missed. Only the nearest neighbours are listed, so longer bonds may be left out.", "The remaining notes are on the crystal's structure and ground state.", "The gap in r²SCAN is typically 20 to 30% too narrow, by our tests."], "structure": {"cell": {"a": 11.402}, "sites": [["Mg", "4a", 0, 0, 0], ["Zn", "4b", 0.5, 0.5, 0.5], ["Zn", "24g", 0, 0.25, 0.25], ["Se", "16e", 0.128, 0.128, 0.128], ["Se", "16e", 0.6251, 0.6251, 0.6251]], "relaxed_in": "r²SCAN", "starting_structure": "an ordered model of a disordered alloy, made by putting other elements into a structure from the Materials Project or the Crystallography Open Database and relaxing it with the learned potential PET-OMat"}, "values": {"host_band_gap_eV": 3.17, "stable_charges": [1, -1], "transition_levels": [{"charges": "+1/-1", "above_valence_band_eV": 2.08, "below_conduction_band_eV": 1.09}]}, "ground_state": {"method": "r²SCAN", "program": "our DFT code", "energy_above_hull_meV_per_atom": 9, "magnetic_order": "none"}, "notes_on_the_results": {"notes": ["Charges from +1 to −1 were calculated, in a supercell of 64 atoms whose images lie 11.4 Å apart. There, at one mean-value k-point, away from Γ, VASP relaxed 19 defect structures with PBEsol, and then, with r²SCAN, the best at each charge that the defect held. A relaxation stops, often at its first step in the second functional, once it is predicted to gain under 4 meV more in the first or 8 meV in the second, and that gain is counted. One that runs out of steps may have up to 50 meV left. The size correction (after Kumagai and Oba) uses a static permittivity of 9.1.", "VASP then relaxed the perfect cell and four of the defect's structures in DD-RSH-CAM, on the same lattice. The perfect cell's atoms moved by up to 0.01 Å, which gained 0.02 eV, and the defect's structures were given the same moves beforehand. The valence-band top is the perfect cell's highest level, moved by r²SCAN's step from its k-point to the true top, and the gap of 3.2 eV is DD-RSH-CAM's by our DFT code. DD-RSH-CAM's share of exact exchange falls from 100% at short range to 16% at long range, which is the inverse of the crystal's electronic permittivity, and is half way between at 0.4 Å.", "With r²SCAN, VASP also relaxed the states that are stable or nearly so in a larger supercell, of 128 atoms whose images lie 16.1 Å apart, and corrected them likewise. That changed their energies by 0.00 eV at +1, −0.10 eV at 0 and +0.06 eV at −1. DD-RSH-CAM wasn't run in that cell, and its energies at those charges are given the same changes.", "As the Fermi level rises through the gap, the defect's charge goes from +1 to −1. (+1/−1) lies 2.08 eV above the valence-band top and 1.09 eV below the conduction-band bottom. It takes more than one electron at once (negative U), and there the charge 0 lies 0.28 eV higher.", "Counting from the valence-band top, the study from r²SCAN's energies, in HSE06's gap of 2.5 eV, has (+1/−1) at 1.61 eV. That puts (+1/−1) 0.88 eV below HSE06's conduction-band bottom.", "At a charge of +1, it has 1 Se at 1.46 Å. At a charge of −1, it has 1 Zn at 1.78 Å and 1 Mg at 1.96 Å.", "The defect's own relaxation in DD-RSH-CAM gained 0.10 eV at +1, 0.20 eV at 0 and 0.13 eV at −1.", "From H₂ gas at 1000 K and 1 bar, whatever else that would form, H⁺ costs 0.53 eV with the Fermi level at the valence-band top.", "The following capture's numbers are only for information, and aren't settled, since one of its two states isn't counted as stable. At a charge of −1 the defect can capture a hole from the valence-band top, which frees 1.80 eV. The atoms then move, by 6.0 amu^½ Å in mass-weighted distance, and give 0.91 eV to phonons, so the emission peaks at 0.89 eV. Of that relaxation, 0.09 eV is the correction for the cell's size, mostly for the ions' polarisation beyond it. The motion and its forces are only those within the cell. By the forces that set off that motion, the phonons' mean energy is 24 meV, and so the Huang–Rhys factor is 38. That makes the band 0.35 eV wide at half its height in the cold, and 0.53 eV at 300 K. The two states' parabolas cross 0.22 eV up, which is the classical barrier to capture without light. Any error in DD-RSH-CAM's gap passes into these energies. This capture is at the level (0/−1), 1.80 eV above the valence-band top and 1.36 eV below the conduction-band bottom. That isn't among the levels above, since the state at a charge of 0 misses being stable by 0.28 eV where it comes nearest. In that state, with one unpaired electron and 55% of the atoms' spin on one H, it has 1 Zn at 2.10 Å, 1 Mg at 2.34 Å and 1 Se at 2.51 Å."]}, "run_times": {"this_property": ["Our DFT code, r²SCAN DFPT permittivity and Born charges with their ground state (16 atoms, 4×4×4 k-mesh, further k-points of its own for the field's response): 29 s on 16 vCPUs (AMD EPYC).", "Our DFT code, RPA@r²SCAN dielectric matrix at one q-point with its ground state (16 atoms, 1 k-point, 1,546 empty bands, 150 eV screening cutoff): 25 s on 16 vCPUs (AMD EPYC).", "Our DFT code, DD-RSH-CAM single point (16 atoms, 3×3×3 k-mesh): 38 s on 16 vCPUs (AMD EPYC).", "Our DFT code, DD-RSH-CAM's screened stand-in single point with band energies (16 atoms, 3×3×3 k-mesh, bands at 1 k-point): 72 s on 16 vCPUs (AMD EPYC).", "Our DFT code, r²SCAN single point (16 atoms, 3×3×3 k-mesh): 11 s on 4 vCPUs (AMD EPYC).", "Our DFT code, HSE06 single point with band energies (16 atoms, 3×3×3 k-mesh, bands at 1 k-point): 47 s on 16 vCPUs (AMD EPYC).", "Our DFT code, r²SCAN single point with band energies (16 atoms, 4×4×4 k-mesh, bands at 4 k-points): 15 s on 4 vCPUs (AMD EPYC).", "Our DFT code, r²SCAN DFPT Γ-point phonons, permittivity and Born charges with their ground state (16 atoms, 4×4×4 k-mesh, further k-points of its own for the field's response): 81 s on 16 vCPUs (AMD EPYC).", "pydefect, finite-size charge corrections, 29 runs: 2 to 3 s each on 4 vCPUs (AMD EPYC), summing to 71 s.", "Its runs, timed or not, include those on the perfect crystal, and the semilocal search for the defect's structures."]}}